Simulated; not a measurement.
{"formula": "CaLaMg2In2", "space_group": "P-3m1", "property": "optical response and colour of a metal", "method": {"name": "r²SCAN", "program": "dft", "known_error": "In our tests on 21 metals, its reflectance near 633 nm missed the measured one by 4 percentage points in the median, but by 19 to 28 in copper, TiN and AuAl₂, and in an earlier test by 38 in VN."}, "notes": ["The spectrum is that of independent particles, without local fields or spin–orbit coupling. The free electrons' damping isn't calculated, but taken as 0.1 eV. The transitions between bands are smeared by 0.1 eV, and their lifetimes, which would smooth peaks and dips, are left out.", "A reflectance is a flat surface's at normal incidence, and the colour is that of its mirror reflection in daylight. They and ε are means over polarisations. The film is free-standing and has that mean ε, and the sunlight is AM1.5G. The sphere is far smaller than the wavelength, and a value for a range is a mean over photon energy. The dip is the lowest clear local minimum from 390 to 750 nm, and its place is only rough.", "r²SCAN misplaces the f levels of La, so the transitions from or to them are unreliable.", "The lowest plasmon is taken as the first energy at which ε₁ rises through zero with an ε₂ under 2, or under 5 if that zero is sharp. The strongest peak of energy loss can lie far higher. Over 8 eV ε₁ often grazes zero, so the plasmon can be many eV wide, and another zero could have counted. Its energy hasn't been tested against measurement."], "structure": {"cell": {"a": 5.047, "c": 7.576}, "sites": [["Ca", "1a", 0, 0, 0], ["La", "1b", 0, 0, 0.5], ["Mg", "2d", "1/3", "2/3", 0.2504], ["In", "2d", "1/3", "2/3", 0.7381]], "relaxed_in": "r²SCAN", "starting_structure": "a calculated one from the Alexandria database"}, "values": {"unscreened_plasma_energy_of_free_electrons_eV": 3.48, "least_unscreened_plasma_energy_over_polarisations_eV": 3.19, "polarisation_of_plasmon_and_onset": "along c", "lowest_plasmon_eV": 11.49, "interband_onset_eV": null, "reflectance_percent": {"450 nm": 50, "550 nm": 55, "633 nm": 49, "650 nm": 49}, "permittivity_at_633_nm": {"ε1": -0.1, "ε2": 16}, "dip_in_reflectance": {"wavelength_nm": 650, "reflectance_percent": 49}, "interband_ε2": {"0.5 eV": 18, "0.75 eV": 36, "1 eV": 42, "1.25 eV": 31, "1.5 eV": 20, "2 eV": 16, "3 eV": 9.8, "5 eV": 4.7}, "plasmonic_quality_−ε1/ε2_at_633_nm": 0.01, "colour_CIELAB": {"L*": 78, "a*": -3, "b*": 4, "C*": 5}, "sunlight_absorbed_by_an_opaque_piece_percent": 43, "daylight_through_a_10_nm_film_percent": 28, "width_of_hyperbolic_range_eV": 0.0, "absorption_of_a_small_sphere_in_water_um2_per_um3": {"400 to 700 nm": 21, "700 to 1350 nm": 6.1}, "mean_interband_ε2_from_800_to_2500_nm": 32}, "ground_state": {"method": "r²SCAN", "program": "dft", "energy_above_hull_meV_per_atom": 8, "magnetic_order": "none"}, "notes_on_the_results": {"notes": ["The free electrons' plasma energy is 3.48 eV (3.2 across c and 4.0 along c). The plasmon is given for light polarised along c, where the crystal conducts best. That polarisation's ε₁ first rises through zero at 0.77 eV, but with an ε₂ of 32 that is too damped to count as a plasmon. The lowest zero that is sharp, or has little loss, is the plasmon at 11.49 eV.", "Up to 8 eV, the mean ε₂ of the transitions between bands has a local peak of 42 at 1.0 eV. For light polarised along c, the ε₂ of the transitions between bands is already over 1 at 0.3 eV, the lowest energy that is looked at, so no onset is given. A clear window, in which it stays under 1 just above the plasmon, is looked for only where the plasmon lies under 5 eV.", "At 633 nm, by axis, ε is 2.1 + 13i across c and −4.4 + 20i along c. Depending on the polarisation, it reflects 45% across c and 58% along c, a contrast of 14 points by the unrounded values.", "The absorption of a small sphere of it in water has no strong, clear peak between 0.5 and 5 eV, but rises to 108 μm² per μm³ by 5 eV. The sphere's plasmon needs ε₁ near −3.5 and a small ε₂.", "From 1.89 eV to 2.18 eV, ε₁ is negative for one polarisation and positive for another, and that is the widest of several such stretches. But to count as hyperbolic it has to be larger in size than ε₂ in both, and no such range is 0.05 eV wide. Within that stretch it comes nearest at 2.00 eV, where ε is 2.7 + 15i across c and −5.7 + 20i along c."]}, "run_times": {"this_property": ["r²SCAN single point with independent-particle optics (6 atoms, 450 k-points, 63 empty bands): 8.4 min on 4 vCPUs (AMD EPYC)."]}}